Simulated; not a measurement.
{"formula": "W2Ni3Si", "space_group": "P6_3/mmc", "property": "orbital make-up of the electronic states", "method": {"name": "r²SCAN, with Löwdin's projections of the states", "program": "our DFT code", "known_error": "In our tests on 61 crystals, our DFT code and VASP agreed within 0.05 eV on a centre and 1 point on a share nine times in ten, but another choice of orbitals often changes a share by 10 to 60% of itself, and typically moves a centre by 0.1 eV, or by 0.3 for an early metal's d and 0.7 for a metal's p."}, "notes": ["Our DFT code projects the states on free atoms' orbitals, made orthogonal by Löwdin's method, and our own script averages over energy, so counts and shares are approximate.", "A shell's centre is the mean energy of the middle 80% of its filled states, over all its element's atoms, and its marks are the means around their 10% and 90% points. Its count includes its share of the bonds, so a formally empty shell has one too.", "Energies are from the Fermi level, and states are counted down to −12 eV, or −17 for W 5d and Si 3p. A shell may have gaps between its marks, so its centre is a mean and needn't be a level. Weight in a distant band can pull a mark far out, and the centre too.", "Densities of states are of both spins, and are converged to about 5%, except beside narrow peaks and in dips. Those at the Fermi level are averaged over about 0.1 eV, so beside a steep edge they take in its tail.", "The rest of the states lies in shells that aren't named, such as most elements' outer s, or in no orbital, as between the atoms. Most metals' empty p shells aren't projected on, so their neighbours' counts and shares take in part of that weight.", "These states are calculated without spin–orbit coupling, which would split W 5d."], "caution": "The crystal's structure or ground state is in some doubt; see the notes after the results.", "values": {"filled_shells": {"W 5d": {"electrons_per_atom": 5.1, "centre_eV": -2.72, "lower_mark_eV": -5.8, "upper_mark_eV": -0.4}, "Ni 3d": {"electrons_per_atom": 8.8, "centre_eV": -2.62, "lower_mark_eV": -4.6, "upper_mark_eV": -0.8}, "Si 3p": {"electrons_per_atom": 3.1, "centre_eV": -4.91, "lower_mark_eV": -7.4, "upper_mark_eV": -1.5}}, "states_at_the_fermi_level_per_eV_per_atom": 0.66, "mean_states_per_eV_per_atom_in_ranges_from_the_fermi_level": {"−1.5 to 0 eV": 1.18, "−0.3 to 0 eV": 0.92, "0 to 0.3 eV": 0.41, "0 to 1.5 eV": 0.5}, "shares_at_the_fermi_level_percent": {"Ni 3d": 48, "W 5d": 40, "Si 3p": 3, "the rest": 8}, "states_at_the_fermi_level_per_eV_per_atom_of_its_element": {"W 5d": 0.79, "Ni 3d": 0.63, "Si 3p": 0.13}}, "structure": {"cell": {"a": 4.722, "c": 7.471}, "sites": [["W", "4f", "1/3", "2/3", 0.0654], ["Ni", "6h", 0.8304, 0.6608, 0.25], ["Si", "2a", 0, 0, 0]], "relaxed_in": "r²SCAN", "starting_structure": "a calculated one from the Materials Project"}, "ground_state": {"method": "r²SCAN", "program": "our DFT code", "energy_above_hull_meV_per_atom": 7, "magnetic_order": "ferromagnetic", "kind_of_order_is_decided_in_this_method": false}, "notes_on_the_results": {"notes": ["Within 1.5 eV of the Fermi level the density of states, per eV and atom and averaged over about 0.1 eV, is highest (1.60) at −1.40 eV. Within 1.5 eV of the Fermi level it is lowest (0.34) at +0.25 eV.", "The remaining notes are on the crystal's structure and ground state.", "The crystal lies 7 meV per atom above another structure of this formula, one from our own calculations in space group R-3m.", "The magnetic order is undecided, since the lowest states are too close to rank with confidence. DFT often gives a metal weak moments that the real one lacks, so this one's may not be real."]}, "run_times": {"this_property": ["Our DFT code, r²SCAN single point with density of states (12 atoms, 405 k-points, 2,304-point k-mesh for the density of states, spin-polarised): 36 s on 16 vCPUs (AMD EPYC)."]}}